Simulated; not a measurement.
{"formula": "ScVN2", "space_group": "P6_3/mmc", "property": "spin–orbit splittings at the band edges", "method": {"name": "r²SCAN with spin–orbit coupling", "program": "dft", "known_error": "In our tests on 11 semiconductors with no atom heavier than tellurium, r²SCAN's split-off energies were typically 5% under the measured ones (in Carrier and Wei, arXiv:cond-mat/0403409), while its gaps are usually too narrow, and its spin splittings have had only one test against measurement (Sakano et al., arXiv:1205.3005)."}, "notes": ["The bands, and so the gap, were made self-consistent with spin–orbit coupling, with no atom moved."], "caution": "The crystal's structure or ground state is in some doubt; see the notes after the results.", "structure": {"cell": {"a": 2.96, "c": 10.203}, "sites": [["Sc", "2a", 0, 0, 0], ["V", "2c", "1/3", "2/3", 0.25], ["N", "4f", "1/3", "2/3", 0.6305]], "relaxed_in": "r²SCAN", "starting_structure": "a guess, made by putting other elements into another crystal's structure, and relaxing or resizing it with learned potentials"}, "values": {"r²SCAN_gap_without_the_coupling_eV": 0.05, "r²SCAN_gap_with_the_coupling_eV": 0.0}, "ground_state": {"method": "r²SCAN", "program": "dft", "energy_above_hull_meV_per_atom": 70, "magnetic_order": "none"}, "notes_on_the_results": {"notes": ["With the coupling any gap is under 0.05 eV in this functional, so there are no band edges to tell of.", "HSE06 with the coupling keeps a gap, of 0.55 eV.", "The remaining notes are on the crystal's structure and ground state.", "In r²SCAN, a gap as narrow as this crystal's is often half the real one, or less."]}, "run_times": {"this_property": ["r²SCAN+SOC single point with band energies (8 atoms, 484 k-points, with a search for the band edges over many further k-points): 8 s on 16 vCPUs (AMD EPYC)."]}}